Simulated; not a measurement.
{"formula": "Rh2TaIn", "space_group": "P4/mmm", "property": "optical response and colour of a metal", "method": {"name": "r²SCAN", "program": "dft", "known_error": "In our tests on 21 metals, its reflectance near 633 nm missed the measured one by 4 percentage points in the median, but by 19 to 28 in copper, TiN and AuAl₂, and in an earlier test by 38 in VN."}, "notes": ["The spectrum is that of independent particles, without local fields or spin–orbit coupling. The free electrons' damping isn't calculated, but taken as 0.1 eV. The transitions between bands are smeared by 0.1 eV, and their lifetimes, which would smooth peaks and dips, are left out.", "A reflectance is a flat surface's at normal incidence, and the colour is that of its mirror reflection in daylight. They and ε are means over polarisations. The film is free-standing and has that mean ε, and the sunlight is AM1.5G. The sphere is far smaller than the wavelength, and a value for a range is a mean over photon energy.", "The lowest plasmon is taken as the first energy at which ε₁ rises through zero with an ε₂ under 2, or under 5 if that zero is sharp. The strongest peak of energy loss can lie far higher. Over 8 eV ε₁ often grazes zero, so the plasmon can be many eV wide, and another zero could have counted. Its energy hasn't been tested against measurement."], "values": {"unscreened_plasma_energy_of_free_electrons_eV": 5.36, "least_unscreened_plasma_energy_over_polarisations_eV": 4.98, "polarisation_of_plasmon_and_onset": "along c", "lowest_plasmon_eV": 12.11, "interband_onset_eV": null, "reflectance_percent": {"450 nm": 49, "550 nm": 57, "633 nm": 57, "650 nm": 58}, "permittivity_at_633_nm": {"ε1": -1.1, "ε2": 21}, "interband_ε2": {"0.5 eV": 35, "0.75 eV": 32, "1 eV": 27, "1.25 eV": 28, "1.5 eV": 30, "2 eV": 20, "3 eV": 16, "5 eV": 13}, "plasmonic_quality_−ε1/ε2_at_633_nm": 0.05, "colour_CIELAB": {"L*": 79, "a*": 0, "b*": 6, "C*": 6}, "sunlight_absorbed_by_an_opaque_piece_percent": 41, "daylight_through_a_10_nm_film_percent": 22, "width_of_hyperbolic_range_eV": 0.0, "absorption_of_a_small_sphere_in_water_um2_per_um3": {"400 to 700 nm": 14, "700 to 1350 nm": 4.6}, "mean_interband_ε2_from_800_to_2500_nm": 30}, "structure": {"cell": {"a": 2.956, "c": 7.366}, "sites": [["Rh", "2g", 0, 0, 0.2412], ["Ta", "1c", 0.5, 0.5, 0], ["In", "1d", 0.5, 0.5, 0.5]], "relaxed_in": "r²SCAN", "starting_structure": "a calculated one from the Alexandria database"}, "ground_state": {"method": "r²SCAN", "program": "dft", "energy_above_hull_meV_per_atom": 1, "magnetic_order": "none"}, "notes_on_the_results": {"notes": ["The free electrons' plasma energy is 5.36 eV (5.0 across c and 6.0 along c). The plasmon is given for light polarised along c, where the crystal conducts best. That polarisation's ε₁ first rises through zero at 2.61 eV, but with an ε₂ of 9.6 that is too damped to count as a plasmon. The lowest zero that is sharp, or has little loss, is the plasmon at 12.11 eV.", "For light polarised along c, the ε₂ of the transitions between bands is already over 1 at 0.3 eV, the lowest energy that is looked at, so no onset is given. A clear window, in which it stays under 1 just above the plasmon, is looked for only where the plasmon lies under 5 eV.", "At 633 nm, by axis, ε is 5.3 + 21i across c and −14 + 19i along c. Depending on the polarisation, it reflects 51% across c and 70% along c, a contrast of 18 points by the unrounded values.", "The absorption of a small sphere of it in water has no strong, clear peak between 0.5 and 5 eV, but rises to 42 μm² per μm³ by 5 eV. The sphere's plasmon needs ε₁ near −3.5 and a small ε₂.", "From 1.01 eV to 2.61 eV, ε₁ is negative for one polarisation and positive for another, and that is the widest of several such stretches. But to count as hyperbolic it has to be larger in size than ε₂ in both, and no such range is 0.05 eV wide. Within that stretch it comes nearest at 1.20 eV, where ε is 8.0 + 25i across c and −12 + 37i along c."]}, "run_times": {"this_property": ["r²SCAN single point with independent-particle optics (4 atoms, 968 k-points, 484-point k-mesh for the optics, 67 bands, k·p interpolation between the k-points): 36 s on 4 vCPUs (AMD EPYC)."]}}